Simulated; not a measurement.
{"formula": "Mn3Cr2Si3O12", "space_group": "Ia-3d", "property": "surface energy and band edges", "of": {"face": "(1 1 0)", "termination": "half a plane of Cr, with O at 0.12 Å beneath it as cut"}, "method": {"name": "r²SCAN+U (U = 1.7 eV on Mn and 1 eV on Cr) on a slab, with HSE06 for the band edges that are marked so", "program": "dft"}, "notes": ["The cut leaves half of one plane on each side, and a face that ends in a whole plane can have very different values.", "With a U, the d or f electrons at a face may have several states, and no other was sought.", "The slab is bare and stoichiometric. A learned potential (PET-OMat) chose its cut and starting positions, from which r²SCAN+U relaxed it, with its middle held.", "The remaining notes are on the crystal's structure and ground state.", "In our tests on oxides, the gap in r²SCAN with a U missed measured ones by 0.5 eV on average, and was about as often too wide as too narrow.", "r²SCAN+U can choose the wrong magnetic order, or give one to a crystal that really has none."], "caution": "Some of these results are doubtful; see the notes after them.", "structure": {"cell": {"a": 11.782}, "sites": [["Mn", "24c", 0.125, 0, 0.25], ["Cr", "16a", 0, 0, 0], ["Si", "24d", 0.375, 0, 0.25], ["O", "96h", 0.036, 0.0509, 0.6558]], "relaxed_in": "r²SCAN+U (U = 1.7 eV on Mn and 1 eV on Cr)", "starting_structure": "a calculated one from the Materials Project", "slab": {"atoms": 240, "thickness_A": 25.0, "surface_cell": {"a": 10.2, "b": 10.2, "gamma": 109.5}}}, "values": {"surface_energy_J_per_m2": null, "ionisation_energy_eV": null, "electron_affinity_eV": null}, "ground_state": {"method": "r²SCAN+U", "program": "dft", "energy_above_hull_meV_per_atom": 14, "magnetic_order": "ferromagnetic"}, "notes_on_the_results": {"notes": ["The slab, or the cell that it's set against, may not have kept the crystal's state of spins and orbitals, since the slab has under a quarter of that cell's gap. So its figures are unreliable, and none is given as a value.", "The cut breaks 12.2 Cr–O (1.98 Å), 8.2 Mn–O (2.28 to 2.41 Å) and 4.1 Si–O (1.64 Å) bonds per nm², for the two new faces together."], "on_the_method": {"known_error": "None applies, since it gives no value."}}, "run_times": {"this_property": ["The learned potential PET-OMat, first guess at the structure, which DFT may not use (80 atoms): 10 s on 4 vCPUs (AMD EPYC).", "The learned potential PET-OMat, screening and relaxations of candidate slabs, 4 runs: from 10 s (at most 96 atoms) to 11 min (at most 200 atoms, 2 faces) on 16 vCPUs (Intel Xeon), summing to 18 min.", "r²SCAN+U single point, 12 runs (spin-polarised): from 22 s (80 atoms, 20 k-points) to 21 min (240 atoms, 9 k-points, cell with vacuum) on 16 vCPUs, summing to 74 min.", "r²SCAN+U single point, 2 runs (240 atoms, 36 k-points, spin-polarised, cell with vacuum): 14 to 36 min each on 32 vCPUs.", "r²SCAN+U relaxation in a fixed cell (160 atoms, 4 k-points, spin-polarised, cell with vacuum, 18 steps): 17 min on 16 vCPUs (Intel Xeon).", "r²SCAN+U relaxation in a fixed cell (240 atoms, 9 k-points, spin-polarised, cell with vacuum, 7 steps): 17 min on 32 vCPUs (Intel Xeon).", "r²SCAN+U single point with band energies, 2 runs (spin-polarised): 38 s (80 atoms, 2×2×2 k-mesh, bands at 1 k-point) and 37 min (240 atoms, 9 k-points, bands at 14 k-points, cell with vacuum) on 16 vCPUs (Intel Xeon).", "HSE06 single point (80 atoms, 2×2×2 k-mesh, spin-polarised): 48 s on 32 vCPUs (AMD EPYC).", "HSE06 single point (160 atoms, 4 k-points, spin-polarised, cell with vacuum): 31 min on 16 vCPUs (Intel Xeon).", "Together these used 84 vCPU-hours.", "These runs were for 4 cuts of its faces together."]}}